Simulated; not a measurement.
{"formula": "C8H10FeO4", "space_group": "P-1", "property": "altermagnetism and spin splitting", "method": {"name": "r²SCAN+rVV10", "program": "dft", "known_error": "Its classing of a given order agreed with a second analysis for all 137 antiferromagnets in our tests, so it is as sure as the calculated order and structure."}, "notes": ["The remaining notes are on the crystal's structure and ground state.", "Without a U, the gap in r²SCAN+rVV10 of a compound with moments on an open d shell can be several times too narrow.", "r²SCAN+rVV10 can choose the wrong magnetic order, or give one to a crystal that really has none."], "structure": {"cell": {"a": 5.142, "b": 6.534, "c": 13.069, "alpha": 99.48, "beta": 100.93, "gamma": 102.25}, "sites": [["Fe", "2i", 0.2398, 0.3941, 0.4548], ["H", "2i", 0.0436, 0.9938, 0.1456], ["H", "2i", 0.0859, 0.9759, 0.6744], ["H", "2i", 0.1294, 0.704, 0.7859], ["H", "2i", 0.1629, 0.9408, 0.9612], ["H", "2i", 0.1771, 0.3449, 0.78], ["H", "2i", 0.258, 0.339, 0.9721], ["H", "2i", 0.312, 0.8234, 0.2188], ["H", "2i", 0.4708, 0.8476, 0.8466], ["H", "2i", 0.4514, 0.7593, 0.0336], ["H", "2i", 0.4853, 0.5107, 0.1552], ["C", "2i", 0.1678, 0.0074, 0.8899], ["C", "2i", 0.2681, 0.8644, 0.81], ["C", "2i", 0.2884, 0.9605, 0.7111], ["C", "2i", 0.3452, 0.2371, 0.9201], ["C", "2i", 0.3727, 0.8069, 0.6323], ["C", "2i", 0.3756, 0.3291, 0.8218], ["C", "2i", 0.4826, 0.1843, 0.7432], ["C", "2i", 0.5036, 0.2871, 0.6487], ["O", "2i", 0.1847, 0.6561, 0.5667], ["O", "2i", 0.293, 0.2424, 0.5733], ["O", "2i", 0.2763, 0.5782, 0.3476], ["O", "2i", 0.3784, 0.1773, 0.3635]], "relaxed_in": "r²SCAN+rVV10", "starting_structure": "a measured one from the Crystallography Open Database"}, "values": {"is_altermagnet": false, "largest_spin_moment_within_a_sphere_μB": 3.44}, "ground_state": {"method": "r²SCAN+rVV10", "program": "dft", "energy_above_hull_meV_per_atom": 115, "magnetic_order": "antiferromagnetic"}, "notes_on_the_results": {"notes": ["In the calculated order, spins are parallel out to 2.68 Å, and opposed in all of the Fe–Fe pairs at 3.38 Å. The real crystal's pattern can be another.", "It isn't an altermagnet, since a translation takes one spin's atoms to the other's, which makes the two spins' bands the same at every k-point. None of the orders that were searched is one."]}}